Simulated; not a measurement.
{"formula": "Y4PdIn3", "space_group": "P4/mmm", "property": "Bader charges", "method": {"name": "r²SCAN, with Bader's analysis of the density", "program": "our DFT code", "known_error": "In our tests on over 100 crystals, our DFT code's and VASP's mean charges of an element differed by 0.01 e in the median, and by about 0.3 e at most, in perchlorates, where our DFT code's match a calculation with all the electrons."}, "notes": ["Sites are numbered by element in the order of the structure's list, and are given only where an element's atoms differ by 0.05 e or more.", "A Bader charge is not an oxidation state: in a salt it's usually smaller, and in an alloy it also counts how the atoms share the space.", "Our own script averages the atoms' charges, and gives any maximum of the density on a bond between two like atoms of a non-metal or metalloid to those atoms.", "Electrons between the atoms, as in an electride, count as an atom's unless the density has a maximum there."], "caution": "The crystal's structure or ground state is in some doubt; see the notes after the results.", "structure": {"cell": {"a": 3.528, "c": 16.231}, "sites": [["Y", "2g", 0, 0, 0.1055], ["Y", "2g", 0, 0, 0.368], ["Pd", "1c", 0.5, 0.5, 0], ["In", "1d", 0.5, 0.5, 0.5], ["In", "2h", 0.5, 0.5, 0.2378]], "relaxed_in": "r²SCAN", "starting_structure": "a calculated one from the Alexandria database"}, "values": {"mean_charges_e": {"Y": 1.47, "Pd": -1.79, "In": -1.37}, "charges_of_unlike_sites_e": {"Y1": 1.56, "Y2": 1.39}, "mean_basin_volumes_Å3": {"Y": 17.7, "Pd": 28.4, "In": 34.2}}, "ground_state": {"method": "r²SCAN", "program": "our DFT code", "energy_above_hull_meV_per_atom": 51, "magnetic_order": "antiferromagnetic", "kind_of_order_is_decided_in_this_method": false}, "notes_on_the_results": {"notes": ["The remaining notes are on the crystal's structure and ground state.", "The magnetic order is undecided, since the lowest states are too close to rank with confidence. Only some starts reach its moments, and DFT often gives such a metal moments that the real one lacks, so this one's may not be real."]}, "run_times": {"this_property": ["Our DFT code, r²SCAN single point with Bader charges (8 atoms, 484 k-points, spin-polarised): 2.3 min on 4 vCPUs (AMD EPYC)."]}}